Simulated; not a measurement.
{"formula": "RbKPbO3", "space_group": "C2/c", "property": "relaxed structure and formation energy", "method": {"name": "r²SCAN", "program": "dft", "known_error": "On oxides and halides in our tests, it missed measured formation enthalpies by 0.07 eV per atom and volumes by 1% on average. Its competing phases and elements may have used any of our builds. Put on one zero, their energies agreed within 0.13 meV per atom in nine of ten, but about one magnetic run in fifty ended in another state."}, "notes": ["A learned potential took the relaxation's first steps, and DFT finished it. No distortion of lower symmetry was looked for, except any that an order of spins or orbitals brings, so the crystal may be unstable against one.", "The values with spin–orbit coupling rest on a further run, with no atom moved. All the others leave it out. In our tests on four compounds of Pb, formation energies lay 0.12 eV per atom below measured enthalpies on average without the coupling, and 0.03 below with it.", "The hull is built from a list of measured and predicted phases of these elements, in the same method. Most of those were relaxed by a learned potential and then loosely by DFT, which in a few left the potential's cell as it was.", "Without spin–orbit coupling, which lowers free atoms of Tl, Pb, Bi and Po, the cohesive energy is too high.", "A label such as O1 counts that element's sites, in the structure's order.", "The formation energy is relative to bcc Rb, bcc K, fcc Pb and O₂ molecules.", "Our list of phases has no other structure of this formula, so none was compared.", "The gap in r²SCAN is typically 20 to 30% too narrow, by our tests."], "values": {"formation_energy_eV_per_atom": -1.366, "energy_above_hull_meV_per_atom": 10, "cohesive_energy_eV_per_atom": 3.52, "band_gap_eV": 1.85, "gap_is_direct": true, "least_direct_gap_eV": 1.85, "density_g_per_cm3": 5.32, "volume_Å3_per_atom": 19.74, "magnetic_order": "none", "formation_energy_with_spin_orbit_eV_per_atom": -1.331, "band_gap_with_spin_orbit_eV": 1.87, "least_direct_gap_with_spin_orbit_eV": 1.87, "dimensions_of_bonding": 3, "is_polar": false, "nearest_neighbours_Å": {"Pb–O": 2.03, "K–O": 2.52, "Rb–O": 3.03}, "neighbours": {"Rb": "8 O at 3.03 to 3.41 Å [distorted RbO₈ cube]", "K": "5 O (1 at 2.52, 2 at 2.65 and 2 at 2.69 Å) [distorted KO₅ trigonal bipyramid]", "Pb": "5 O (1 at 2.03, 2 at 2.14 and 2 at 2.25 Å) [PbO₅ trigonal bipyramid]", "O1": "1 Pb at 2.03 Å, 1 K at 2.52 Å and 4 Rb (2 at 3.03 and 2 at 3.22 Å)", "O2": "2 Pb at 2.14 and 2.25 Å (99° apart), 2 K at 2.65 and 2.69 Å and 2 Rb at 3.15 and 3.41 Å"}, "shortest_distances_of_other_pairs_Å": {"Pb–Pb": 3.32, "K–Pb": 3.66, "Rb–K": 3.66, "K–K": 3.67, "Rb–Pb": 3.87, "Rb–Rb": 3.88}, "lowest_mixture_of_other_formulas": [{"formula": "K2PbO3", "space_group": "P6_3/mcm", "share_of_atoms": 0.5, "formation_energy_eV_per_atom": -1.402, "structure_is_from": "the Materials Project"}, {"formula": "Rb2PbO3", "space_group": "Pnma", "share_of_atoms": 0.5, "formation_energy_eV_per_atom": -1.349, "structure_is_from": "the Materials Project"}], "energy_above_that_mixture_meV_per_atom": 10}, "structure": {"cell": {"a": 6.385, "b": 12.676, "c": 5.994, "beta": 102.37}, "sites": [["Rb", "4e", 0, 0.2499, 0.25], ["K", "4e", 0, 0.5838, 0.25], ["Pb", "4e", 0, 0.9433, 0.25], ["O", "4e", 0, 0.7829, 0.25], ["O", "8f", 0.2061, 0.0421, 0.4908]], "relaxed_in": "r²SCAN", "before_relaxation": {"source": "a calculated one from the Alexandria database", "space_group": "C2/c", "cell": {"a": 6.521, "b": 12.883, "c": 6.082, "beta": 101.23}, "sites": [["Rb", "4e", 0, 0.245, 0.25], ["K", "4e", 0, 0.583, 0.25], ["Pb", "4e", 0, 0.9433, 0.25], ["O", "4e", 0, 0.7829, 0.25], ["O", "8f", 0.2061, 0.0397, 0.4901]]}}, "notes_on_the_results": {"notes": ["Through its 5 O, Pb shares edges with 2 Pb. That count leaves out Rb and K.", "The relaxed crystal is itself among the listed phases, one from Alexandria.", "No moments survive from a start with parallel spins.", "The band gap is direct, at Γ. The valence bands are as high at a point near k = (0, 0.34, 0), to within 0.01 eV. Here k is in the reciprocal axes of the conventional cell."]}, "run_times": {"relaxation_and_ground_state": ["The learned potential PET-MAD, first guess at the structure, which DFT may not use (12 atoms): 14 s on 4 vCPUs (AMD EPYC).", "r²SCAN single point, 3 runs (12 atoms): from 11 s (24 k-points) to 28 s (192 k-points) on 4 vCPUs (Intel Xeon), summing to 54 s.", "r²SCAN relaxation (12 atoms, 36 k-points, 5 steps): 17 s on 4 vCPUs (Intel Xeon).", "r²SCAN single point with band energies (12 atoms, 45 k-points, bands at 96 k-points): 6 s on 16 vCPUs (Intel Xeon).", "r²SCAN single point with band energies (12 atoms, 45 k-points, bands at 14 k-points): 11 s on 4 vCPUs (Intel Xeon).", "r²SCAN+SOC single point with band energies (12 atoms, 24 k-points, bands at 11 k-points): 11 s on 16 vCPUs (Intel Xeon).", "Together these used 11 vCPU-minutes."]}}